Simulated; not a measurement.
{"material": "amorphous Sb₂₁Ga₂₀Se₄₉Te₁₀", "family": "infrared chalcogenide glasses", "design": {"base": "Se", "second": "Te", "second_percent": 10, "third": "Ga", "third_percent": 20, "fourth": "Sb", "fourth_percent": 21}, "nominal_atomic_percent": {"Ga": 20.0, "Sb": 21.0, "Se": 49.0, "Te": 10.0}, "method": "One cell of this glass, which learned potentials quenched from the melt and DFT then relaxed. One cell's values scatter about the glass's. The melts were cooled under a load, which was chosen to bring six trial glasses near their measured densities. So fast a quench leaves more disorder than a real glass has, and the composition may really crystallise or unmix. VASP then calculated the cells in r²SCAN+rVV10 at one k-point, without spin. A cell counts as relaxed if no force is over 0.15 eV/Å. A learned potential proposes how the ions follow a strain or a field, and directions in which it slides are pinned. That can leave one cell's modulus a fifth too high. The moduli are Voigt's averages, an upper bound. Neighbours are counted within 0.4 Å of the sum of their covalent radii but not across four-membered rings, and their means are over the atoms. The mean bond length averages each kind of bond's median. The formation energy is from the elements' crystals and molecules, whose runs had their own cutoff and k-meshes, with no correction. The electrons' responses are plain r²SCAN's. The spectrum is of independent electrons on a finer mesh, with the empty bands raised by HSE06's shift. Tauc's line is fitted where α is 100,000 to 400,000 per cm. The index is at 1550 nm, from that spectrum alone. The index leaves out the defects' absorption, below the Tauc gap or under 0.25 eV in r²SCAN. A nearly gapless cell's index can be a fifth from the others'.", "check_against_measurements": {"summary": "Against measurements on chalcogenide films and glasses, this method's mean error, and its root-mean-square error in a change, were: density 3% low and 4% (32 cases, and 1 with no value); Young's modulus 14% low and 20% (32 cases); index 7% high and 11% (18 cases); dielectric constant κ 4% high and 24% (8 cases, and 2 with no value); Tauc gap 22% low and 29% (27 cases). Over amorphous materials of all sorts, they were 1% high and 2% for 50 bond lengths, and 1% high and 13% for 53 coordination numbers. Between like materials the Tauc gap did no better than predicting no change. There were too few cases to judge dielectric constant κ. No formation energy or thermal conductivity was compared.", "properties": {"density": {"bar": "met", "least_change_taken_as_resolved": "10%"}, "Young's modulus": {"bar": "missed, with an error in a change of 20%, against a bar of 13% and 44% for predicting no change", "least_change_taken_as_resolved": "22%"}, "refractive index": {"bar": "missed, with an error in a change of 11%, against a bar of 3.5% and 22% for predicting no change", "least_change_taken_as_resolved": "13%"}, "mean bond length": {"bar": "missed, with an error in a change of 2.7% among films, against a bar of 2% and 22% for predicting no change", "least_change_taken_as_resolved": "4%"}, "mean coordination number": {"bar": "missed, with an error in a change of 13% (15% among films), against a bar of 10% and 69% for predicting no change", "least_change_taken_as_resolved": "17%"}}, "failed": {"Tauc gap, between like materials": "an error in a change of 29%, against a bar of 9% and 24% for predicting no change"}}, "atoms_in_the_cell": {"Ga": 20, "Sb": 22, "Se": 50, "Te": 10}, "density_g_per_cm3": 5.121, "youngs_modulus_gpa": 27.625, "mean_coordination": 2.882, "mean_bond_length_angstrom": 2.573, "formation_energy_ev_per_atom": -0.353, "static_dielectric_constant": 21.496, "refractive_index": 3.124, "tauc_gap_ev": 1.355, "bulk_modulus_gpa": 20.352, "shear_modulus_gpa": 10.844, "electronic_dielectric_constant": 9.936, "hse06_gap_between_levels_at_gamma_ev": 1.111, "failures": [], "structure_from_the_learned_potential": {"cubic_cell_side_angstrom": 14.332, "positions_angstrom": {"Ga": [[4.462, 12.064, 6.607], [14.221, 8.573, 12.713], [2.471, 7.249, 10.372], [7.721, 6.439, 13.505], [3.117, 9.681, 13.368], [3.089, 1.351, 11.254], [8.763, 6.223, 5.591], [8.888, 13.709, 12.021], [1.748, 12.526, 4.506], [10.234, 8.819, 7.977], [13.497, 9.671, 9.194], [11.066, 5.306, 8.189], [6.597, 9.833, 6.841], [4.831, 10.163, 9.843], [10.214, 7.002, 2.067], [13.128, 6.261, 10.938], [12.1, 0.422, 14.053], [9.495, 9.805, 3.838], [2.064, 6.109, 3.595], [8.531, 1.496, 0.291]], "Sb": [[7.872, 2.77, 8.657], [6.137, 13.461, 9.413], [13.197, 5.114, 0.173], [12.553, 12.024, 3.122], [11.878, 1.347, 9.066], [11.876, 0.802, 5.332], [4.536, 13.607, 14.222], [4.808, 4.123, 5.782], [5.24, 4.436, 0.703], [8.549, 9.837, 10.907], [7.178, 0.824, 5.33], [2.121, 2.555, 5.034], [13.884, 6.845, 6.33], [4.816, 4.717, 12.11], [4.871, 10.545, 2.626], [13.988, 2.281, 10.843], [0.03, 12.981, 7.446], [2.336, 7.645, 6.988], [8.893, 3.688, 3.016], [0.637, 9.497, 1.687], [0.988, 0.816, 0.138], [8.487, 12.302, 1.741]], "Se": [[1.57, 1.334, 9.402], [11.521, 4.944, 2.189], [11.84, 12.928, 6.651], [13.21, 2.128, 0.986], [12.206, 12.499, 0.642], [13.172, 2.263, 6.991], [0.995, 6.447, 12.097], [7.773, 9.755, 2.188], [0.874, 8.171, 3.961], [9.184, 2.029, 6.496], [9.767, 10.925, 8.931], [7.238, 5.377, 11.468], [8.675, 8.796, 5.963], [9.892, 12.22, 4.036], [6.899, 12.292, 7.084], [10.937, 5.343, 5.817], [11.426, 8.586, 3.413], [6.883, 0.311, 13.295], [9.711, 6.937, 9.278], [9.306, 0.896, 2.407], [2.412, 11.76, 2.328], [12.468, 9.153, 7.072], [10.211, 1.324, 12.852], [3.456, 13.386, 11.905], [8.14, 3.9, 0.506], [6.069, 8.522, 8.684], [13.698, 11.969, 9.701], [4.232, 8.475, 11.578], [6.269, 2.866, 3.864], [10.446, 3.476, 9.654], [13.767, 0.024, 12.275], [11.789, 4.857, 12.341], [8.656, 14.299, 9.704], [13.121, 7.882, 0.391], [2.775, 8.208, 0.926], [12.394, 8.604, 11.087], [6.464, 11.413, 11.164], [0.553, 4.578, 4.692], [5.837, 6.926, 0.527], [1.533, 9.086, 9.109], [3.541, 11.914, 8.815], [3.48, 13.859, 5.427], [5.047, 11.032, 14.164], [13.458, 5.388, 8.713], [4.617, 9.973, 5.432], [8.099, 6.342, 3.258], [5.148, 2.501, 10.806], [0.79, 10.948, 5.985], [2.189, 2.635, 13.102], [1.006, 10.648, 12.902]], "Te": [[2.727, 2.397, 2.281], [5.431, 1.468, 7.476], [9.799, 7.763, 13.944], [2.297, 5.015, 1.203], [14.214, 0.012, 3.728], [3.021, 5.419, 8.617], [4.478, 6.524, 4.408], [6.034, 13.106, 2.927], [7.028, 5.37, 7.355], [9.815, 11.452, 12.827]]}}, "structure_relaxed_by_dft": {"cubic_cell_side_angstrom": 14.446, "positions_angstrom": {"Ga": [[4.546, 12.093, 6.66], [14.297, 8.723, 12.84], [2.444, 7.402, 10.487], [7.714, 6.501, 13.635], [3.089, 9.812, 13.513], [3.117, 1.359, 11.305], [8.834, 6.258, 5.62], [8.998, 13.89, 12.074], [1.816, 12.697, 4.566], [10.343, 8.833, 7.969], [13.596, 9.758, 9.261], [11.154, 5.289, 8.242], [6.687, 9.864, 6.933], [4.959, 10.22, 9.976], [10.229, 7.024, 2.088], [13.249, 6.369, 11.019], [12.183, 0.453, 14.177], [9.46, 9.867, 3.796], [1.998, 5.998, 3.652], [8.601, 1.511, 0.253]], "Sb": [[7.961, 2.671, 8.827], [6.133, 13.519, 9.512], [13.284, 5.223, 0.147], [12.451, 12.454, 3.28], [12.006, 1.338, 9.133], [12.09, 0.774, 5.227], [4.58, 13.777, 14.246], [5.053, 4.157, 5.793], [5.339, 4.392, 0.756], [8.752, 9.924, 10.98], [7.288, 0.76, 5.484], [2.046, 2.432, 5.048], [13.997, 6.865, 6.426], [4.856, 4.709, 12.258], [4.855, 10.747, 2.59], [14.113, 2.284, 10.959], [0.021, 13.097, 7.469], [2.359, 7.714, 7.051], [9.018, 3.626, 3.078], [0.625, 9.564, 1.746], [0.978, 0.794, 0.079], [8.504, 12.415, 1.738]], "Se": [[1.564, 1.347, 9.478], [11.608, 5.003, 2.152], [11.949, 13.091, 6.665], [13.378, 2.193, 0.929], [12.214, 12.698, 0.729], [13.216, 2.315, 7.1], [0.977, 6.593, 12.22], [7.717, 9.887, 2.141], [0.809, 8.086, 3.946], [9.269, 1.956, 6.651], [9.918, 10.954, 8.938], [7.248, 5.434, 11.588], [8.734, 8.826, 5.97], [9.802, 12.273, 4.084], [6.97, 12.351, 7.19], [10.975, 5.3, 5.861], [11.399, 8.648, 3.389], [6.955, 0.318, 13.354], [9.779, 6.954, 9.274], [9.398, 0.859, 2.345], [2.396, 12.003, 2.344], [12.626, 9.147, 7.113], [10.299, 1.382, 12.931], [3.586, 13.498, 11.88], [8.204, 3.903, 0.559], [6.162, 8.565, 8.802], [13.813, 12.065, 9.723], [4.211, 8.606, 11.713], [6.446, 2.821, 3.896], [10.534, 3.454, 9.728], [13.851, 0.015, 12.356], [11.896, 4.97, 12.408], [8.702, 14.416, 9.748], [13.189, 8.037, 0.401], [2.783, 8.341, 0.961], [12.491, 8.711, 11.166], [6.64, 11.472, 11.267], [0.468, 4.457, 4.735], [5.853, 6.909, 0.593], [1.527, 9.2, 9.15], [3.646, 11.944, 8.891], [3.581, 13.947, 5.551], [5.029, 11.193, 14.257], [13.558, 5.439, 8.798], [4.77, 10.037, 5.453], [8.142, 6.234, 3.314], [5.199, 2.523, 10.907], [0.781, 11.095, 5.983], [2.206, 2.609, 13.17], [0.978, 10.802, 13.081]], "Te": [[2.819, 2.347, 2.27], [5.511, 1.43, 7.597], [9.788, 7.822, 14.075], [2.332, 4.918, 1.262], [0.119, 0.327, 3.92], [3.068, 5.567, 8.785], [4.38, 6.556, 4.545], [6.044, 13.314, 2.833], [7.097, 5.395, 7.384], [10.026, 11.655, 12.805]]}}, "run_times": ["melt and quench on a learned NEP in LAMMPS, and an anneal on PET-MAD-S 1.6, 6 runs (98 to 102 atoms): 700 to 796 s each on 4 vCPUs (Intel Xeon).", "r²SCAN+rVV10 relaxation in VASP, 6 runs (98 to 102 atoms): 403 to 1,443 s each on 16 vCPUs (AMD EPYC, Intel Xeon).", "r²SCAN response to a field in VASP, 4 runs (98 to 102 atoms): 1,832 to 2,948 s each on 16 vCPUs (AMD EPYC).", "r²SCAN+rVV10 force constants in VASP, 4 runs (98 to 102 atoms): 377 to 1,200 s each on 16 vCPUs (AMD EPYC, Intel Xeon).", "r²SCAN+rVV10 elastic constants in VASP, 6 runs (98 to 102 atoms): 664 to 840 s each on 16 vCPUs (AMD EPYC, Intel Xeon).", "HSE06 levels in VASP, 4 runs (98 to 102 atoms): 135 to 292 s each on 16 vCPUs (AMD EPYC, Intel Xeon).", "r²SCAN optical spectrum in VASP, 4 runs (98 to 102 atoms): 388 to 676 s each on 16 vCPUs (AMD EPYC, Intel Xeon)."]}